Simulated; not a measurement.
{"formula": "Nb2W", "space_group": "I4/mmm", "property": "Bader charges", "method": {"name": "r²SCAN, with Bader's analysis of the density", "program": "our DFT code", "known_error": "In our tests on over 100 crystals, our DFT code's and VASP's mean charges of an element differed by 0.01 e in the median, and by about 0.3 e at most, in perchlorates, where our DFT code's match a calculation with all the electrons."}, "notes": ["A Bader charge is not an oxidation state: in a salt it's usually smaller, and in an alloy it also counts how the atoms share the space.", "Our own script averages the atoms' charges, and gives any maximum of the density on a bond between two like atoms of a non-metal or metalloid to those atoms.", "Electrons between the atoms, as in an electride, count as an atom's unless the density has a maximum there.", "The values leave out spin–orbit coupling."], "values": {"mean_charges_e": {"Nb": 0.39, "W": -0.78}, "mean_basin_volumes_Å3": {"Nb": 15.9, "W": 19.8}}, "structure": {"cell": {"a": 3.238, "c": 9.846}, "sites": [["Nb", "4e", 0, 0, 0.3382], ["W", "2a", 0, 0, 0]], "relaxed_in": "r²SCAN", "starting_structure": "a calculated one from the Alexandria database"}, "ground_state": {"method": "r²SCAN", "program": "our DFT code", "energy_above_hull_meV_per_atom": 14, "magnetic_order": "none"}, "run_times": {"this_property": ["Our DFT code, r²SCAN single point with Bader charges (3 atoms, 3,969 k-points): 10 s on 4 vCPUs (AMD EPYC)."]}}